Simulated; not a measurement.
{"material": "amorphous Si₄O₅N₂", "defect": "Cl in place of O", "method": "These results are calculated by density functional theory, in the hybrid HSE06 unless a key names another functional. The film is modelled by 6 periodic cells, with no surface, which were chosen from 32 for a low energy, a wide gap and few dangling bonds. First learned NEP potentials quenched them from the melt at about 4 K/ps and a chosen density, with springs against gas molecules, and the learned PET-MAD-S 1.6 annealed those. r²SCAN then aged each by keeping whichever of over 100 local disturbances lowered it, and r²SCAN+rVV10 relaxed it to zero stress. Plain r²SCAN then relaxed its atoms once more. Each site is a random O atom of a cell. The film only relaxes about the defect, and isn't melted or annealed with it, so an impurity that was there during growth may be bonded otherwise. Our plane-wave PAW DFT code relaxed each charge at fixed volume and spin, first in r²SCAN (500 eV) from distorted starts and from the neighbouring charges' structures, and then in HSE06 (450 eV) from the best of those, at the k-point (¼, ¼, ¼), with Γ too for the band edges. Spin–orbit coupling and zero-point motion are left out. Charged cells have Kumagai and Oba's correction, and vertical levels that of Gake et al., both in our own code, with the film's dielectric constants from perturbation theory in r²SCAN, at Γ in one to three of its cells.", "known_error": "In our tests, mostly on vacancies, H and main-group guests in oxides and nitrides, a site's thermodynamic level in HSE06 moved by 0.05 eV in VASP at the same structures (root mean square), by 0.2 in a cell four times as large, and by 0.2 with 60% more starts, which moved a mean of six sites by 0.1. Most hardly moved, and a few by 1 eV or more. Those starts moved HSE06's vertical levels by 0.4 eV, and formation energies in both HSE06 and r²SCAN by 0.2, apart from two sites in Si₃N₄. Where we compared them, HSE06's gaps of such cells lay from about 1.5 eV under measured ones (SiO₂ and AlN) to about 1 over (Nb₂O₅), so whether a level near an edge is in a real film's gap isn't settled.", "check_against_measurements": "We found no measured level of an identified defect in an amorphous nitride. In HSE06, eleven vertical levels in amorphous oxides were 0.9 eV from measured absorption, photoemission and detrapping energies (root mean square), which misses our bar of 0.6, though an absorption also has the attraction that these leave out. The error in a change was 1.2 eV, against 2.1 for predicting none. HSE06's thermodynamic levels in two silicate glasses failed against redox potentials in melts: under 80% of pairs were in order, and changes were worse than predicting none. A melt compensates each charge and these cells don't, and the errors follow the defect's charge, by about 1 eV for each unit.", "warnings": ["Some of these results are doubtful; see the notes after them."], "definitions": "A level is the Fermi level at which two relaxed charges are equal in energy, whatever barrier lies between them. A vertical level keeps the atoms of its first charge, and has no attraction between electron and hole. Each method's edges are its own highest filled and lowest empty levels of the same cell with nothing added. They can be tail states, and they and the film's own traps can lie on the miscoordinated atoms that a fast quench leaves. U is the level at which a charge gains an electron less that at which it loses one. It is given only at sites where every carrier is on or beside the defect, so its mean needn't be the difference of the mean levels. A carrier counts as spread if under about half of it lies in a sphere of 15 atoms' volume. So small a cell can't hold a shallow, hydrogen-like state. A state with no unpaired electron is spin-restricted. Each method has its own state of each charge, which is the lowest that it found, except that one with a spread carrier has to be 0.7 eV lower to count, and one with a carrier trapped elsewhere 0.5 eV. Charges that weren't tried can be lower, as the film itself can trap further carriers. A bond is any contact within 0.45 Å of the covalent radii's sum that no third atom bridges at over 80°. Formation energies have the Fermi level at the method's own valence edge, and exchange atoms with Cl₂ molecules and O₂ molecules. They leave out what the glass itself gained, where undoing the defect shows a gain.", "charges_tried": ["+1", "0", "−1"], "sites": 6, "levels": [{"charges": "+1/0", "above_valence_edge_in_hse06_ev": {"mean": 3.04, "standard_deviation": 0.17, "sites": 6}, "below_conduction_edge_in_hse06_ev": {"mean": 2.42, "standard_deviation": 0.46, "sites": 6}, "above_valence_edge_by_site_in_hse06_ev": [2.96, 3.13, 2.98, 3.19, 3.21, 2.77], "above_valence_edge_where_all_carriers_are_on_or_beside_the_defect_in_hse06_ev": {"mean": 2.96, "sites": 1}, "above_valence_edge_in_r2scan_ev": {"mean": 2.24, "standard_deviation": 0.18, "sites": 6}, "notes_on_hse06": ["At 5 of the 6 sites a carrier lies mainly on the film's atoms beyond the defect's first neighbours at charge 0, in a trap that the film has anyway or that the defect made.", "At 1 of the 6 sites the spin changes on the atoms beside the Cl, and hardly on the Cl itself."]}, {"charges": "0/−1", "above_valence_edge_in_hse06_ev": {"mean": 2.54, "standard_deviation": 0.45, "sites": 6}, "below_conduction_edge_in_hse06_ev": {"mean": 2.92, "standard_deviation": 0.64, "sites": 6}, "above_valence_edge_by_site_in_hse06_ev": [3.0, 2.77, 2.82, 1.95, 2.7, 1.99], "above_valence_edge_where_all_carriers_are_on_or_beside_the_defect_in_hse06_ev": {"mean": 3.0, "sites": 1}, "above_valence_edge_in_r2scan_ev": {"mean": 1.97, "standard_deviation": 0.47, "sites": 6}, "notes_on_hse06": ["At 3 of the 6 sites a carrier lies mainly on the film's atoms beyond the defect's first neighbours at charge 0 and −1, in a trap that the film has anyway or that the defect made.", "At 2 of the 6 sites a carrier lies mainly on the film's atoms beyond the defect's first neighbours at charge 0, in a trap that the film has anyway or that the defect made.", "At 1 of the 6 sites the spin changes on the atoms beside the Cl, and hardly on the Cl itself."]}, {"charges": "+1/−1", "above_valence_edge_in_hse06_ev": {"mean": 2.79, "standard_deviation": 0.25, "sites": 6}, "below_conduction_edge_in_hse06_ev": {"mean": 2.67, "standard_deviation": 0.51, "sites": 6}, "above_valence_edge_by_site_in_hse06_ev": [2.98, 2.95, 2.9, 2.57, 2.95, 2.38], "above_valence_edge_where_all_carriers_are_on_or_beside_the_defect_in_hse06_ev": {"mean": 2.82, "standard_deviation": 0.22, "sites": 3}, "above_valence_edge_in_r2scan_ev": {"mean": 2.11, "standard_deviation": 0.25, "sites": 6}, "notes_on_hse06": ["At 3 of the 6 sites a carrier lies mainly on the film's atoms beyond the defect's first neighbours at charge −1, in a trap that the film has anyway or that the defect made."]}], "vertical_levels": [{"from_charge": "0", "to_charge": "+1", "above_valence_edge_in_hse06_ev": {"mean": 0.83, "sites": 1}, "below_conduction_edge_in_hse06_ev": {"mean": 5.12, "sites": 1}, "above_valence_edge_by_site_in_hse06_ev": [0.83, null, null, null, null, null], "notes_on_hse06": ["At 5 of the 6 sites there is no value, as a carrier lay away from the defect, the orbital nearest the gap wasn't the defect's, the changed state wasn't found on it, or a calculation failed. The mean leaves such sites out."]}, {"from_charge": "0", "to_charge": "−1", "above_valence_edge_in_hse06_ev": {"mean": 5.98, "sites": 1}, "below_conduction_edge_in_hse06_ev": {"mean": -0.04, "sites": 1}, "above_valence_edge_by_site_in_hse06_ev": [5.98, null, null, null, null, null], "notes_on_hse06": ["At 1 of the 6 sites it lies within the conduction band.", "At 5 of the 6 sites there is no value, as a carrier lay away from the defect, the orbital nearest the gap wasn't the defect's, the changed state wasn't found on it, or a calculation failed. The mean leaves such sites out."]}, {"from_charge": "−1", "to_charge": "0", "above_valence_edge_in_hse06_ev": {"mean": 0.91, "sites": 1}, "below_conduction_edge_in_hse06_ev": {"mean": 5.04, "sites": 1}, "above_valence_edge_by_site_in_hse06_ev": [0.91, null, null, null, null, null], "notes_on_hse06": ["At 5 of the 6 sites there is no value, as a carrier lay away from the defect, the orbital nearest the gap wasn't the defect's, the changed state wasn't found on it, or a calculation failed. The mean leaves such sites out."]}], "u_by_charge_in_hse06_ev": {"0": {"mean": 0.05, "sites": 1}}, "states_in_hse06": [{"charge": "+1", "sites_where_it_is_the_lowest_of_the_charges_tried_somewhere_in_the_gap": 6, "sites_by_unpaired_electrons": {"0": 6}, "bonds_of_the_added_Cl": {"Si": {"mean_number": 1.8, "mean_length_angstrom": 2.16}}, "formation_energy_in_hse06_ev": {"mean": 2.15, "standard_deviation": 0.38, "sites": 6}, "formation_energy_in_r2scan_ev": {"mean": 2.79, "standard_deviation": 0.36, "sites": 6}}, {"charge": "0", "sites_by_where_its_carriers_lie": {"some trapped elsewhere in the film": 5, "on or beside the defect": 1}, "sites_where_it_is_the_lowest_of_the_charges_tried_somewhere_in_the_gap": 1, "sites_by_unpaired_electrons": {"1": 6}, "sites_by_element_with_most_spin": {"Si": 5, "N": 1}, "the_guests_spin_and_bonds_are_of": "the 1 of these sites with no carrier elsewhere", "spin_on_the_added_Cl_where_the_state_has_unpaired_electrons": {"mean": 0.05, "sites": 1}, "bonds_of_the_added_Cl": {"Si": {"mean_number": 1.0, "mean_length_angstrom": 2.05}}, "formation_energy_in_hse06_ev": {"mean": 5.18, "standard_deviation": 0.48, "sites": 6}, "formation_energy_in_r2scan_ev": {"mean": 5.03, "standard_deviation": 0.49, "sites": 6}}, {"charge": "−1", "sites_by_where_its_carriers_lie": {"on or beside the defect": 3, "some trapped elsewhere in the film": 3}, "sites_where_it_is_the_lowest_of_the_charges_tried_somewhere_in_the_gap": 6, "sites_by_unpaired_electrons": {"0": 6}, "the_guests_spin_and_bonds_are_of": "the 3 of these sites with no carrier elsewhere", "bonds_of_the_added_Cl": {"Si": {"mean_number": 1.0, "mean_length_angstrom": 2.25}}, "formation_energy_in_hse06_ev": {"mean": 7.72, "standard_deviation": 0.67, "sites": 6}, "formation_energy_in_r2scan_ev": {"mean": 7.0, "standard_deviation": 0.64, "sites": 6}}], "film": {"cells": 6, "atoms_in_a_cell": {"N": 20, "O": 50, "Si": 40}, "atoms_of_all_its_cells_by_number_of_bonds_in_r2scan": {"N": {"2": 3, "3": 117}, "O": {"2": 298, "3": 2}, "Si": {"3": 1, "4": 239}}, "density_in_r2scan_rvv10_g_per_cm3": 2.5, "static_dielectric_constant_in_r2scan": 4.69, "electronic_dielectric_constant_in_r2scan": 2.55, "gap_in_hse06_ev": 5.45, "gap_in_r2scan_ev": 4.48, "cells_found_to_trap_one_hole_stably_with_nothing_added_in_hse06": "6 of 6", "level_of_that_hole_above_valence_edge_in_hse06_ev": {"mean": 0.21, "standard_deviation": 0.18, "sites": 6}, "cells_found_to_trap_one_electron_stably_with_nothing_added_in_hse06": "6 of 6", "level_of_that_electron_above_valence_edge_in_hse06_ev": {"mean": 4.62, "standard_deviation": 0.86, "sites": 6}}, "notes_on_the_results": {"warnings": ["HSE06 often shares a hole between two O in silica, as at five of our six sites of Al there, where spin resonance finds it on one."]}, "run_times": ["a batch of r²SCAN relaxations in our DFT code, 90 runs (110 atoms): 12 to 844 s each on 16 vCPUs (AMD EPYC).", "a batch of r²SCAN single points in our DFT code, 6 runs (110 atoms): 8 to 16 s each on 16 vCPUs (AMD EPYC).", "a batch of HSE06 relaxations in our DFT code, 33 runs (2 to 110 atoms): 10 to 1,198 s each on 16 vCPUs (AMD EPYC).", "a batch of HSE06 single points in our DFT code, 8 runs (110 atoms): 26 to 605 s each on 16 vCPUs (AMD EPYC)."]}